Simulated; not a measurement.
{"formula": "LuMnO3", "space_group": "Pnma", "property": "band gap", "method": {"name": "HSE06, without phonons or spin–orbit coupling", "program": "dft", "known_error": "In our tests on 44 magnetic insulators of 3d metals, HSE06 missed the measured gap, mostly an edge of absorption, by 0.7 eV on average, and was usually too wide."}, "notes": ["The least direct gap is taken within one spin.", "HSE06's band edges were sought on its k-mesh, at points where the ground state's bands lie at or near their edges, and where its own levels pointed to a narrower gap. So a place that symmetry doesn't fix is usually taken from those bands, and is only rough.", "HSE06 can hold up moments and open a false gap in a compound that is really a metal, as many with one d electron or a mixed valence are.", "Coordinates of k are in the reciprocal axes of the conventional cell.", "The remaining notes are on the crystal's structure and ground state.", "A real form can lie above another if it is made at high pressure or temperature. DFT can also misrank two forms, as r²SCAN puts rutile above anatase, and hcp Co above bcc.", "r²SCAN+U can choose the wrong magnetic order, or give one to a crystal that really has none."], "values": {"band_gap_eV": 1.94, "gap_type": "indirect, but nearly direct", "valence_top_at": "near k = (0, 0, 0.17)", "conduction_bottom_at": "near k = (0.01, 0, 0.28)", "least_direct_gap_eV": 1.96, "least_direct_gap_at": "near k = (0, 0, 0.17)", "sizes_of_the_largest_moments_within_atomic_spheres_μB": {"Mn": 3.32}}, "measured": ["Measured on LuMnO3 (P63cm): band gap 1.1 eV (single crystal, onset of optical conductivity).", "Measured: ordered moment 3.37 μB (for Mn, 8 K, neutron powder diffraction).", "Measured on LuMnO3 (P63cm): smallest direct gap 1.5 eV (film, direct Tauc plot)."], "structure": {"cell": {"a": 5.775, "b": 7.327, "c": 5.205}, "sites": [["Lu", "4c", 0.0849, 0.25, 0.4808], ["Mn", "4a", 0, 0, 0], ["O", "4c", 0.4536, 0.25, 0.6252], ["O", "8d", 0.1707, 0.5586, 0.6974]], "relaxed_in": "r²SCAN+U (U = 1.7 eV on Mn)", "starting_structure": "a calculated one from the Materials Project"}, "ground_state": {"method": "r²SCAN+U", "program": "dft", "energy_above_hull_meV_per_atom": 34, "band_gap_eV": 0.54, "magnetic_order": "ferromagnetic"}, "notes_on_the_results": {"notes": ["At their nearest, the two edges' k-points lie 0.14 Å⁻¹ apart.", "Both edges belong to the majority spin.", "The remaining notes are on the crystal's structure and ground state.", "The crystal lies 34 meV per atom above another structure of this formula, a measured one (COD 2200582) in space group P6_3cm.", "The gap depends on the magnetic order: on the k-points of the final runs in r²SCAN+U, an order with opposed spins at +4.3 meV per Mn has a gap about 0.8 eV wider than the given order's."]}, "run_times": {"this_property": ["HSE06 single point with band energies (20 atoms, 36 k-points, bands at 7 k-points, spin-polarised): 72 s on 16 vCPUs (AMD EPYC)."]}}